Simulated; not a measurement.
{"formula": "RbK2CdH5", "space_group": "I4/mcm", "property": "Bader charges", "method": {"name": "r²SCAN, with Bader's analysis of the density", "program": "our DFT code", "known_error": "In our tests on over 100 crystals, our DFT code's and VASP's mean charges of an element differed by 0.01 e in the median, and by about 0.3 e at most, in perchlorates, where our DFT code's match a calculation with all the electrons."}, "notes": ["Sites are numbered by element in the order of the structure's list, and are given only where an element's atoms differ by 0.05 e or more.", "A Bader charge is not an oxidation state: in a salt it's usually smaller, and in an alloy it also counts how the atoms share the space.", "Our own script averages the atoms' charges, and gives any maximum of the density on a bond between two like atoms of a non-metal or metalloid to those atoms.", "The remaining notes are on the crystal's structure and ground state.", "The gap in r²SCAN is typically 20 to 30% too narrow, by our tests."], "structure": {"cell": {"a": 7.685, "c": 11.845}, "sites": [["Rb", "4a", 0, 0, 0.25], ["K", "8h", 0.1803, 0.6803, 0], ["Cd", "4b", 0, 0.5, 0.25], ["H", "4c", 0, 0, 0], ["H", "16l", 0.1323, 0.6323, 0.3452]], "relaxed_in": "r²SCAN", "starting_structure": "a calculated one from the Alexandria database"}, "values": {"mean_charges_e": {"Rb": 0.8, "K": 0.8, "Cd": 0.49, "H": -0.58}, "charges_of_unlike_sites_e": {"H1": -0.78, "H2": -0.53}, "mean_basin_volumes_Å3": {"Rb": 29.3, "K": 22.5, "Cd": 25.0, "H": 15.1}}, "ground_state": {"method": "r²SCAN", "program": "our DFT code", "energy_above_hull_meV_per_atom": 0, "magnetic_order": "none"}, "run_times": {"this_property": ["Our DFT code, r²SCAN single point with Bader charges (18 atoms, 5×5×5 k-mesh): 24 s on 4 vCPUs (Intel Xeon)."]}}